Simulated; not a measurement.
{"formula": "EuWO4", "space_group": "I4_1/a", "property": "the electronic and static permittivities, Born charges and optical vibrations at Γ", "method": {"name": "the dielectric response, starting from the crystal as relaxed in HSEsol", "program": "our DFT code", "run_in": "HSEsol", "as_run": ["Our DFT code calculated the response to a field and the vibrations at Γ by perturbation theory in HSEsol, for the relaxed crystal, in its magnetic order. The force constants come from a coarser k-mesh than usual, on which soft polar vibrations come out too soft."], "by_quantity": ["birefringence: HSEsol, of the electrons alone, at long wavelengths; in size", "refractive index: HSEsol, of the electrons alone, at long wavelengths"], "in_general": "Perturbation theory gives the electronic permittivity and, except in most magnets, the Born charges. Where it can't take the ground state's functional, another stands in. Harmonic vibrations give the ions' part. Against measurements, r²SCAN's electronic permittivity was typically 5% off (HSE06's 2%), at worst 31% high or 66% low, and the top frequency 3%. Across 120 crystals, r²SCAN's static permittivity was typically 4% off below 20, and 21% above. Our DFT code gives the electrons' response and force constants. A repeat uses VASP. Our own scripts take slopes where runs give only forces or Berry phases, impose symmetry and sum rules, find the modes, and apply Gonze and Lee's formulas."}, "caution": "Some of these results are doubtful; see the notes after them.", "values": {"electronic_permittivity": 4.02, "static_permittivity": 9.5, "refractive_index": 2.004, "birefringence": 0.02, "lowest_optical_vibration_at_Γ_in_cm⁻¹": 69, "highest_vibration_at_Γ_without_the_longitudinal_shift_in_cm⁻¹": 947, "highest_vibration_at_Γ_with_the_longitudinal_shift_in_cm⁻¹": 947}, "structure": {"origin_choice": 2, "cell": {"a": 5.376, "c": 11.736}, "sites": [["Eu", "4a", 0, 0.25, 0.125], ["W", "4b", 0, 0.25, 0.625], ["O", "16f", 0.1444, 0.0156, 0.7084]], "relaxed_in": "HSEsol", "starting_structure": "a calculated one from the Open Quantum Materials Database"}, "notes_on_the_results": {"notes": ["Our DFT code calculated the response to a field and the vibrations at Γ by perturbation theory in HSEsol, for the relaxed crystal, in its magnetic order. The force constants come from a coarser k-mesh than usual, on which soft polar vibrations come out too soft.", "Electronic permittivity ε∞, with the ions held: 4.04 in the plane of a and b and 3.96 along c, with a mean of 4.02. Well below the gap and above the vibrations, the mean gives a refractive index of 2.004, and the birefringence is 0.020, with the lower index for a field along c.", "Born charges in e, as means over directions: Eu +2.80, W +4.73, O −1.88 (principal values −3.38, −1.22 and −1.05).", "Static permittivity, with the ions free and the cell held: 10.1 in the plane of a and b and 8.45 along c, with a mean of 9.53. Of the 5.51 that the ions add to the mean, 2.75 comes from the vibration at 123 cm⁻¹ (kinetic energy 52% Eu, 29% O and 19% W), 0.65 from that at 817 cm⁻¹ (88% O and 12% W) and 0.63 from that at 245 cm⁻¹ (91% O). The lowest vibration that adds 0.1 or more is at 122 cm⁻¹ (60% Eu and 35% W), and adds 0.51. The polar vibrations' mean frequency, weighted by what each adds and taken over inverse squares, is 152 cm⁻¹.", "Optical vibrations at Γ, without the longitudinal shift, run from 69 to 947 cm⁻¹, and number 33. The lowest one's kinetic energy is 73% W, 14% Eu and 13% O, and the highest one's 100% O. With the field that a long polar wave brings, the polar vibrations reach 914 cm⁻¹ at most, so the highest frequency is still the 947 of one that isn't polar."]}, "run_times": {"this_calculation": ["Our DFT code, HSEsol DFPT Γ-point phonons with their ground state (12 atoms, 3×3×3 k-mesh, spin-polarised): 8.1 min on 16 vCPUs (AMD EPYC).", "Our DFT code, HSEsol single point (12 atoms, 4×4×4 k-mesh, spin-polarised): 85 s on 16 vCPUs (AMD EPYC).", "Our DFT code, HSEsol DFPT permittivity and Born charges with their ground state (12 atoms, 4×4×4 k-mesh, 4×4×4 k-mesh for the field's response in a reduced basis, 3×3×3 k-mesh for the exact exchange in that response, spin-polarised): 16 min on 32 vCPUs (AMD EPYC).", "Together these used 11 vCPU-hours."]}}